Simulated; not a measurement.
{"formula": "Cu3VS4", "space_group": "P-43m", "property": "the optical frequencies, with the atoms that move in each", "method": {"name": "lattice dynamics at Γ, starting from the crystal as relaxed in rev-vdW-DF2", "program": "VASP 6.6.1", "run_in": "rev-vdW-DF2", "as_run": ["VASP calculated the vibrations at Γ from displacements in rev-vdW-DF2, for the relaxed crystal."], "in_general": "The harmonic frequencies at the zone centre of the primitive cell are calculated in the ground state's own method and magnetic order, for a metal or an insulator. They leave out the longitudinal shift, anharmonicity and the rest of the zone, so they can't show that a crystal is stable. Against 15 or more crystals' measurements, r²SCAN's and HSE06's highest frequency was typically 2 or 3% off, more if soft. Our DFT code gives the force constants, or VASP the forces on displaced atoms, from which our own scripts take them. The scripts impose the crystal's symmetry and the acoustic sum rule, and find the modes."}, "notes": ["VASP calculated the vibrations at Γ from displacements in rev-vdW-DF2, for the relaxed crystal."], "values": {"lowest_optical_vibration_at_Γ_in_cm⁻¹": 87, "highest_vibration_at_Γ_without_the_longitudinal_shift_in_cm⁻¹": 435}, "structure": {"cell": {"a": 5.368}, "sites": [["Cu", "3c", 0, 0.5, 0.5], ["V", "1b", 0.5, 0.5, 0.5], ["S", "4e", 0.2611, 0.2611, 0.2611]], "relaxed_in": "rev-vdW-DF2", "starting_structure": "a measured one from the Crystallography Open Database"}, "notes_on_the_results": {"notes": ["Optical vibrations at Γ in cm⁻¹, each with the element that has the largest share of its kinetic energy: 87 (×3, 83% Cu), 158 (×3, 91% Cu), 209 (×3, 38% S), 272 (×3, 83% S), 290 (×3, 80% S), 307 (×2, 100% S), 377 (100% S), 435 (×3, 51% V). In a polar crystal these are the transverse frequencies.", "Each element's frequency in cm⁻¹, if one of its atoms moved in every primitive cell, all in step, with the other atoms held, as a root mean square over sites and directions: Cu 162, V 332 and S 294. The root mean square of all the frequencies at Γ, with the three acoustic ones as zero, is 258 cm⁻¹."]}, "run_times": {"this_calculation": ["VASP, rev-vdW-DF2 forces in one displaced cell for Γ phonons, 8 runs (8 atoms, 128 k-points): 69 s to 2.1 min each on 16 vCPUs, summing to 13 min."]}}